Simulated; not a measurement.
{"series": "Core levels of the products of the adsorption of F2 on Ge(100)", "what_changes": "how the surface is ended", "about": "These values are gathered from the members' own records, and the series may have further members that aren't given here. A pair of members is compared in the methods that have both. The methods disagree on it if two put it in opposite orders, each by more than any stated margin, and it's otherwise too close to tell if one is within that margin. Signs are counted likewise. A percentage is null where the mean size is within the margin. Agreement between methods doesn't show that they're right.", "quantities": [{"quantity": "F 1s binding energy from the clean face's vacuum level, in eV", "methods_and_checks": ["Plane-wave PAW DFT in VASP 6.6.1, as the difference of total energies with and without a core hole, corrected on a surface for the hole's periodic images. Each functional takes the same structure, which r²SCAN+rVV10 in our DFT code relaxed, mostly from a learned potential's proposal. Each element's binding energies are tied to one measured line, so the functionals' agreement on their size shows little, and it's their changes between members that test them. The runs have a frozen core, and on our test molecules r²SCAN's 2p shifts of Al, Si, P and S were on average 6 to 7% larger than all-electron PySCF's, by up to 0.6 eV, and some metals' were off by as large a share or more. A small shift whose initial- and final-state parts nearly cancel can be off by a larger one. A member with unlike atoms of an element gives the sort that its note names. Unless the quantity names an element, that atom can be of another element from one member to the next, as the one that binds comes first. Outside metals each face has its own zero, its vacuum level, so a change of binding energy between faces includes that of their potentials, and spectra wouldn't show it as it stands. Members can differ in their site and coverage, and their own records have the known errors."], "members": [{"member": "bare Ge(100), with buckled dimers (p(2×2))", "note": "1s of F, bonded to Ge of the surface", "r²SCAN": 688.73, "HSE06": 688.61, "PBEsol": 688.73}, {"member": "Ge(100)-(2×1), with one H on each dimer atom", "note": "1s of F, bonded to Ge of the surface", "r²SCAN": 689.39, "HSE06": 689.3, "PBEsol": 689.37}, {"member": "Ge(100)-(2×1), with one OH and one H on each dimer, and every OH on the same side of the row", "note": "1s of F, bonded to Ge of the surface", "r²SCAN": 689.12, "HSE06": 689.08, "PBEsol": 689.1}], "agreement": {"margin": 0.1, "all methods": {"on_each_member's_sign": {"agree": 3, "disagree": 0}, "on_each_pair's_order": {"agree": 3, "disagree": 0}}, "HSE06 against r²SCAN": {"on_each_member's_sign": {"agree": 3, "disagree": 0}, "on_each_pair's_order": {"agree": 3, "disagree": 0}, "mean_difference": -0.0833, "mean_absolute_difference_as_percent_of_the_mean_size": 0.0, "mean_absolute_difference_in_changes_between_members_as_percent_of_their_mean_size": 12.1}, "PBEsol against r²SCAN": {"on_each_member's_sign": {"agree": 3, "disagree": 0}, "on_each_pair's_order": {"agree": 3, "disagree": 0}, "mean_difference": -0.0133, "mean_absolute_difference_as_percent_of_the_mean_size": 0.0, "mean_absolute_difference_in_changes_between_members_as_percent_of_their_mean_size": 3.0}}}, {"quantity": "shift from free F2's F bonded to F, in eV", "methods_and_checks": ["Plane-wave PAW DFT in VASP 6.6.1, as the difference of total energies with and without a core hole, corrected on a surface for the hole's periodic images. Each functional takes the same structure, which r²SCAN+rVV10 in our DFT code relaxed, mostly from a learned potential's proposal. Each element's binding energies are tied to one measured line, so the functionals' agreement on their size shows little, and it's their changes between members that test them. The runs have a frozen core, and on our test molecules r²SCAN's 2p shifts of Al, Si, P and S were on average 6 to 7% larger than all-electron PySCF's, by up to 0.6 eV, and some metals' were off by as large a share or more. A small shift whose initial- and final-state parts nearly cancel can be off by a larger one. A member with unlike atoms of an element gives the sort that its note names. Unless the quantity names an element, that atom can be of another element from one member to the next, as the one that binds comes first. Outside metals each face has its own zero, its vacuum level, so a change of binding energy between faces includes that of their potentials, and spectra wouldn't show it as it stands. Members can differ in their site and coverage, and their own records have the known errors."], "members": [{"member": "bare Ge(100), with buckled dimers (p(2×2))", "note": "1s of F, bonded to Ge of the surface; counted from free F2's F bonded to F", "r²SCAN": -8.02, "HSE06": -8.12, "PBEsol": -8.11}, {"member": "Ge(100)-(2×1), with one H on each dimer atom", "note": "1s of F, bonded to Ge of the surface; counted from free F2's F bonded to F", "r²SCAN": -7.35, "HSE06": -7.44, "PBEsol": -7.47}, {"member": "Ge(100)-(2×1), with one OH and one H on each dimer, and every OH on the same side of the row", "note": "1s of F, bonded to Ge of the surface; counted from free F2's F bonded to F", "r²SCAN": -7.62, "HSE06": -7.65, "PBEsol": -7.74}], "agreement": {"margin": 0.1, "all methods": {"on_each_member's_sign": {"agree": 3, "disagree": 0}, "on_each_pair's_order": {"agree": 3, "disagree": 0}}, "HSE06 against r²SCAN": {"on_each_member's_sign": {"agree": 3, "disagree": 0}, "on_each_pair's_order": {"agree": 3, "disagree": 0}, "mean_difference": -0.0733, "mean_absolute_difference_as_percent_of_the_mean_size": 1.0, "mean_absolute_difference_in_changes_between_members_as_percent_of_their_mean_size": 10.4}, "PBEsol against r²SCAN": {"on_each_member's_sign": {"agree": 3, "disagree": 0}, "on_each_pair's_order": {"agree": 3, "disagree": 0}, "mean_difference": -0.11, "mean_absolute_difference_as_percent_of_the_mean_size": 1.4, "mean_absolute_difference_in_changes_between_members_as_percent_of_their_mean_size": 4.5}}}, {"quantity": "shift from the substrate's own line, of a surface atom that the species has changed, in eV", "methods_and_checks": ["Plane-wave PAW DFT in VASP 6.6.1, as the difference of total energies with and without a core hole, corrected on a surface for the hole's periodic images. Each functional takes the same structure, which r²SCAN+rVV10 in our DFT code relaxed, mostly from a learned potential's proposal. Each element's binding energies are tied to one measured line, so the functionals' agreement on their size shows little, and it's their changes between members that test them. The runs have a frozen core, and on our test molecules r²SCAN's 2p shifts of Al, Si, P and S were on average 6 to 7% larger than all-electron PySCF's, by up to 0.6 eV, and some metals' were off by as large a share or more. A small shift whose initial- and final-state parts nearly cancel can be off by a larger one. A member with unlike atoms of an element gives the sort that its note names. Unless the quantity names an element, that atom can be of another element from one member to the next, as the one that binds comes first. Outside metals each face has its own zero, its vacuum level, so a change of binding energy between faces includes that of their potentials, and spectra wouldn't show it as it stands. Members can differ in their site and coverage, and their own records have the known errors."], "members": [{"member": "bare Ge(100), with buckled dimers (p(2×2))", "note": "3d5/2 of surface Ge bonded to 3 Ge, and to F of the species", "r²SCAN": 0.53, "HSE06": 0.56, "PBEsol": 0.48}, {"member": "Ge(100)-(2×1), with one H on each dimer atom", "note": "3d5/2 of surface Ge bonded to 3 Ge, and to F of the species", "r²SCAN": 0.8, "HSE06": 0.84, "PBEsol": 0.72}, {"member": "Ge(100)-(2×1), with one OH and one H on each dimer, and every OH on the same side of the row", "note": "3d5/2 of surface Ge bonded to O and 2 Ge, and to F of the species", "r²SCAN": 1.18, "HSE06": 1.22, "PBEsol": 1.07}], "agreement": {"margin": 0.1, "all methods": {"on_each_member's_sign": {"agree": 3, "disagree": 0}, "on_each_pair's_order": {"agree": 3, "disagree": 0}}, "HSE06 against r²SCAN": {"on_each_member's_sign": {"agree": 3, "disagree": 0}, "on_each_pair's_order": {"agree": 3, "disagree": 0}, "mean_difference": 0.0367, "mean_absolute_difference_as_percent_of_the_mean_size": 4.4, "mean_absolute_difference_in_changes_between_members_as_percent_of_their_mean_size": 1.5}, "PBEsol against r²SCAN": {"on_each_member's_sign": {"agree": 3, "disagree": 0}, "on_each_pair's_order": {"agree": 3, "disagree": 0}, "mean_difference": -0.08, "mean_absolute_difference_as_percent_of_the_mean_size": 9.6, "mean_absolute_difference_in_changes_between_members_as_percent_of_their_mean_size": 9.2}}}]}